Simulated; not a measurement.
{"material": "amorphous SiO₂/largely crystalline HfO₂ with an oxide layer of 50% Nb and 50% Tm", "family": "dipole layers between amorphous silica and largely crystalline hafnia", "design": {"dopant": "Tm", "codopant": "Nb", "share": 50}, "added_cations_1e14_per_cm2": {"Nb": 3.63, "Tm": 3.63}, "method": "Learned potentials made this structure. NEP89 quenched the two films, and PET-MAD relaxed them, and then, with every mass set to 25 u, melted the middle of the stack at 5000 K, held it at 3200 K for 4.5 ps, cooled it to 1400 K in 9 ps and then to 100 K, and relaxed it. r²SCAN in our DFT code at 500 eV (PAW, Γ point, dipole correction) then relaxed it for up to 12 steps, towards 0.12 eV/Å. Atoms tagged 0 stayed where the potentials put them, and those tagged 2 moved as one body. The undoped stacks' and crystalline oxides' values were calculated beforehand in our DFT code, with the same PAW files. A threshold shift is the vacuum step of a blank, which is the same stack with a layer of HfO₂, less this stack's. The learned potential is poor for open 4f shells, so it melted Lu in place of Tm, and only the DFT relaxation tells the two apart. There Tm is trivalent, with its 4f electrons held in the core, so their levels are left out of the gap.", "check_against_measurements": "This method missed its check: for six elements, differences between mean shifts were 0.32 V off, where 0.25 was allowed and predicting no change gives 0.44. That supports a large change's direction, and not its size. The other quantities are unchecked. No measured shift was compared for Nb. No measured shift was compared for Tm.", "limits": "There is no silicon channel, gate metal or fixed charge, and the layer was put at the interface by hand. The potentials have no explicit long-range electrostatics. PET-MAD's energies favour large dipoles more than r²SCAN's do, so it probably exaggerates differences between layers. The slab's free faces can set its gap. The melt's height is fixed by an assumed volume for each oxide, which the added thickness mostly repeats.", "note": "This is one small glass. Its step scatters from glass to glass by 0.6 to 1.2 V, depending on the layer, so only the mean of many is a prediction. A state's shares are as our DFT code divides it among the atoms, and another division would give other shares.", "caution": "Some of these results are doubtful; see the notes after them.", "zero_of_the_shifts": "The blank only adds HfO₂ to HfO₂, which should shift nothing, yet its vacuum step lies 0.26 ± 0.05 V from that of the stack with no layer, for an unknown cause. So the zero of these shifts is unsure by about that much, and those from the blank were mostly more negative than the measured ones. This layer's mean shift is negative from the blank and positive from the stack with no layer, so the calculation doesn't show which way it moves a threshold.", "threshold_shift_of_all_cells_V": {"mean": -0.153, "standard_error": 0.073, "cells": 128, "mean_from_the_stack_with_no_layer": 0.112}, "r2SCAN": {"vacuum_step_hafnia_less_silica_eV": 0.489, "slab_gap_eV": 2.533, "highest_filled_state_shares": {"O": 0.94, "Si": 0.0, "Hf": 0.06, "Tm": 0.0, "Nb": 0.0}, "lowest_empty_state_shares": {"O": 0.32, "Si": 0.01, "Hf": 0.01, "Tm": 0.01, "Nb": 0.63}, "threshold_shift_V": -1.779, "largest_force_left_eV_per_angstrom": 0.077, "dopants": {"Nb": {"effective_coordination_number": 4.95, "oxygen_bond_angstrom": 1.93, "share_of_its_oxygens_on_Si": 0.37, "share_of_its_oxygens_on_Hf": 0.53}, "Tm": {"effective_coordination_number": 5.39, "oxygen_bond_angstrom": 2.198, "share_of_its_oxygens_on_Si": 0.39, "share_of_its_oxygens_on_Hf": 0.61}}, "Si_O_Si_bridges": 43, "oxygens_on_one_Si": 11, "O_O_bonds": 0}, "structure_from_the_learned_potentials": {"cell_angstrom": [10.5, 10.5, 30.0], "elements": "O Si O Si O O O Si Si Si Si O O O O O O O Si O O O O O O O O Si Si O O O Si Si Si Si O O O O O Si O Si Si O O Si O O O Si Si Si O O Si O O O O O O O O O O Si Si O O Si O O O Hf Hf O O O O Hf Hf O O Hf O O O Hf Hf O Hf O O O O O O Hf Hf Hf O Hf Hf O O O O O O O O O Hf Hf Hf O O O O Hf Hf O O O Hf O O Hf O Hf Hf O Hf O O O O Hf O O O O Tm O O Tm O O O O O O Tm O O O O Nb O O Nb Nb O Nb O Tm", "tags": "000111001000100001110011001000101100001100001110000111111100111110111110122111221122221221111121112222111211111111122221222222111121212122122222111111111111111111111111", "positions_angstrom": [[5.39, 8.342, 6.11], [2.246, 3.444, 6.193], [2.34, 6.485, 8.177], [3.564, 9.002, 11.196], [9.135, 5.293, 10.945], [6.262, 9.162, 19.034], [1.194, 2.421, 5.476], [0.856, 8.887, 6.692], [7.804, 4.647, 10.34], [4.861, 2.137, 6.808], [2.404, 6.354, 6.548], [0.125, 1.775, 7.801], [9.664, 9.23, 10.678], [1.341, 10.381, 6.254], [5.27, 7.155, 8.425], [6.27, 3.005, 6.82], [5.158, 4.375, 8.668], [3.125, 3.823, 10.263], [1.815, 0.994, 11.308], [8.34, 4.263, 15.718], [3.773, 2.955, 5.901], [7.704, 4.504, 8.704], [7.51, 5.92, 13.7], [2.377, 6.606, 14.331], [3.962, 6.274, 6.18], [1.108, 8.76, 8.289], [2.575, 7.982, 10.42], [6.443, 4.4, 7.673], [5.823, 9.786, 6.723], [7.312, 9.922, 6.134], [7.44, 0.142, 10.607], [1.628, 7.661, 5.953], [4.004, 6.41, 14.396], [6.32, 5.538, 12.684], [0.986, 2.712, 8.781], [5.941, 8.342, 9.281], [6.418, 5.698, 6.68], [5.719, 9.681, 8.352], [3.032, 10.495, 10.904], [0.293, 8.346, 13.06], [4.353, 1.982, 8.359], [0.433, 1.247, 6.297], [5.031, 0.62, 6.25], [8.786, 10.09, 6.687], [10.052, 9.543, 12.244], [5.128, 8.702, 10.675], [3.761, 1.052, 14.741], [1.553, 7.498, 9.191], [9.752, 8.802, 6.424], [9.444, 0.815, 5.835], [1.853, 4.984, 5.858], [2.525, 3.818, 11.813], [0.159, 5.123, 10.489], [8.406, 5.744, 15.072], [0.637, 0.264, 12.126], [2.347, 2.224, 12.224], [6.412, 2.666, 11.761], [5.248, 2.561, 10.674], [0.121, 3.906, 9.428], [8.699, 10.322, 8.302], [7.521, 8.233, 9.582], [6.653, 5.591, 11.08], [8.413, 2.012, 18.48], [0.446, 6.59, 9.884], [1.39, 1.668, 9.924], [2.088, 3.343, 7.792], [1.158, 4.694, 11.683], [8.378, 9.676, 9.76], [4.399, 3.19, 9.462], [7.743, 3.139, 10.997], [6.1, 1.475, 12.795], [5.295, 6.881, 6.823], [7.599, 9.349, 16.834], [7.772, 0.488, 24.52], [7.444, 9.238, 22.707], [6.885, 5.588, 19.753], [7.486, 0.239, 19.187], [0.453, 7.551, 20.803], [10.212, 0.493, 24.469], [4.915, 9.245, 22.511], [3.2, 7.493, 20.66], [2.229, 7.464, 19.002], [1.081, 3.988, 22.996], [2.521, 3.987, 24.522], [4.962, 7.493, 24.469], [8.917, 5.738, 24.096], [3.221, 2.59, 19.925], [7.772, 3.988, 24.524], [2.194, 2.238, 22.708], [9.757, 2.446, 20.283], [9.147, 7.907, 17.364], [3.9, 0.144, 20.244], [7.532, 2.845, 16.848], [6.371, 0.628, 20.872], [2.522, 0.487, 24.522], [0.579, 7.449, 16.772], [0.903, 0.598, 20.931], [0.671, 2.263, 18.884], [7.444, 2.24, 22.708], [3.666, 5.738, 24.097], [3.667, 9.237, 24.096], [6.331, 3.99, 22.997], [9.932, 6.181, 14.647], [10.098, 5.712, 20.366], [10.295, 9.467, 20.427], [2.194, 9.238, 22.707], [0.732, 4.005, 20.824], [6.239, 7.22, 20.826], [0.919, 5.788, 18.908], [8.658, 4.244, 20.232], [3.876, 8.406, 18.402], [6.417, 4.122, 18.025], [5.997, 3.944, 20.732], [2.653, 0.907, 17.467], [5.078, 2.138, 20.4], [1.08, 0.488, 22.996], [8.918, 2.239, 24.097], [10.212, 3.994, 24.466], [10.166, 2.246, 22.512], [8.646, 6.571, 19.033], [7.772, 7.488, 24.521], [1.081, 7.489, 22.994], [8.917, 9.238, 24.096], [2.521, 7.487, 24.52], [10.165, 9.248, 22.51], [10.165, 5.747, 22.51], [4.734, 8.754, 20.329], [4.772, 9.984, 16.382], [8.927, 0.579, 20.591], [4.431, 1.386, 16.927], [2.194, 5.737, 22.707], [2.214, 0.752, 19.351], [6.331, 7.488, 22.996], [6.419, 9.595, 14.36], [6.33, 0.488, 22.995], [3.984, 9.119, 12.79], [7.444, 5.738, 22.71], [10.212, 7.494, 24.466], [3.286, 5.717, 18.066], [3.666, 2.238, 24.098], [4.916, 2.244, 22.513], [4.962, 3.992, 24.468], [4.962, 0.49, 24.468], [4.915, 5.747, 22.512], [5.676, 8.248, 17.203], [9.67, 8.921, 15.435], [4.541, 5.13, 15.319], [6.444, 9.948, 12.275], [5.735, 2.679, 15.866], [1.339, 9.351, 19.085], [5.795, 1.461, 18.433], [8.661, 9.92, 13.055], [3.69, 3.345, 17.419], [3.411, 4.308, 13.028], [4.593, 2.887, 14.07], [2.109, 9.185, 15.054], [5.744, 6.353, 18.217], [4.496, 7.714, 15.267], [8.185, 1.276, 15.599], [4.759, 4.892, 17.257], [6.117, 3.904, 12.865], [9.073, 9.291, 18.837], [0.729, 7.587, 14.832], [3.814, 9.621, 14.744], [7.879, 6.8, 16.199], [8.095, 10.023, 15.098], [4.995, 6.393, 13.06], [2.005, 3.944, 18.874]]}, "structure_after_r2SCAN": {"cell_angstrom": [10.5, 10.5, 30.0], "elements": "O Si O Si O O O Si Si Si Si O O O O O O O Si O O O O O O O O Si Si O O O Si Si Si Si O O O O O Si O Si Si O O Si O O O Si Si Si O O Si O O O O O O O O O O Si Si O O Si O O O Hf Hf O O O O Hf Hf O O Hf O O O Hf Hf O Hf O O O O O O Hf Hf Hf O Hf Hf O O O O O O O O O Hf Hf Hf O O O O Hf Hf O O O Hf O O Hf O Hf Hf O Hf O O O O Hf O O O O Tm O O Tm O O O O O O Tm O O O O Nb O O Nb Nb O Nb O Tm", "tags": "000111001000100001110011001000101100001100001110000111111100111110111110122111221122221221111121112222111211111111122221222222111121212122122222111111111111111111111111", "positions_angstrom": [[5.39, 8.342, 6.11], [2.246, 3.444, 6.193], [2.34, 6.485, 8.177], [3.554, 8.979, 11.168], [9.122, 5.262, 10.946], [6.143, 8.624, 18.826], [1.194, 2.421, 5.476], [0.856, 8.887, 6.692], [7.812, 4.574, 10.339], [4.861, 2.137, 6.808], [2.404, 6.354, 6.548], [0.125, 1.775, 7.801], [9.721, 9.202, 10.619], [1.341, 10.381, 6.254], [5.27, 7.155, 8.425], [6.27, 3.005, 6.82], [5.158, 4.375, 8.668], [3.204, 3.832, 10.328], [1.849, 0.969, 11.317], [8.215, 3.956, 15.607], [3.773, 2.955, 5.901], [7.704, 4.504, 8.704], [7.399, 5.668, 13.6], [2.204, 6.263, 14.226], [3.962, 6.274, 6.18], [1.108, 8.76, 8.289], [2.573, 7.982, 10.376], [6.443, 4.4, 7.673], [5.823, 9.786, 6.723], [7.312, 9.922, 6.134], [7.5, 0.168, 10.612], [1.628, 7.661, 5.953], [3.825, 5.941, 14.149], [6.21, 5.352, 12.584], [0.986, 2.712, 8.781], [5.941, 8.342, 9.281], [6.418, 5.698, 6.68], [5.719, 9.681, 8.352], [3.086, 10.501, 10.891], [0.294, 8.16, 12.952], [4.353, 1.982, 8.359], [0.433, 1.247, 6.297], [5.031, 0.62, 6.25], [8.786, 10.09, 6.687], [10.108, 9.423, 12.212], [5.124, 8.693, 10.658], [3.727, 0.682, 14.604], [1.553, 7.498, 9.191], [9.752, 8.802, 6.424], [9.444, 0.815, 5.835], [1.853, 4.984, 5.858], [2.516, 3.816, 11.832], [0.146, 5.122, 10.491], [8.276, 5.434, 14.963], [0.702, 0.168, 12.112], [2.398, 2.212, 12.241], [6.433, 2.505, 11.706], [5.3, 2.428, 10.588], [0.121, 3.906, 9.428], [8.699, 10.322, 8.302], [7.514, 8.254, 9.614], [6.613, 5.477, 11.005], [8.307, 1.518, 18.302], [0.446, 6.579, 9.875], [1.42, 1.696, 9.947], [2.088, 3.343, 7.792], [1.153, 4.67, 11.672], [8.412, 9.684, 9.767], [4.431, 3.172, 9.472], [7.768, 3.067, 10.996], [6.102, 1.311, 12.732], [5.295, 6.881, 6.823], [7.541, 9.045, 16.772], [7.637, -0.074, 24.308], [7.309, 8.676, 22.495], [6.768, 5.024, 19.592], [7.366, -0.292, 18.983], [0.331, 7.003, 20.583], [10.078, -0.069, 24.257], [4.78, 8.682, 22.299], [3.068, 6.982, 20.421], [2.115, 6.956, 18.757], [0.946, 3.426, 22.784], [2.386, 3.424, 24.31], [4.827, 6.93, 24.257], [8.783, 5.176, 23.884], [3.119, 2.053, 19.652], [7.637, 3.426, 24.312], [2.06, 1.676, 22.496], [9.646, 1.895, 20.073], [9.068, 7.403, 17.287], [3.771, -0.392, 20.035], [7.472, 2.449, 16.714], [6.24, 0.062, 20.658], [2.387, -0.075, 24.31], [0.51, 7.02, 16.668], [0.794, 0.076, 20.716], [0.554, 1.698, 18.65], [7.309, 1.677, 22.497], [3.531, 5.175, 23.885], [3.532, 8.674, 23.884], [6.196, 3.427, 22.785], [9.794, 5.872, 14.534], [10.007, 5.163, 20.155], [10.194, 8.938, 20.254], [2.059, 8.676, 22.495], [0.621, 3.449, 20.588], [6.116, 6.676, 20.616], [0.808, 5.254, 18.677], [8.545, 3.716, 20.029], [3.77, 7.868, 18.139], [6.285, 3.616, 17.902], [5.882, 3.383, 20.536], [2.592, 0.377, 17.246], [4.944, 1.576, 20.21], [0.946, -0.074, 22.784], [8.783, 1.676, 23.885], [10.078, 3.431, 24.254], [10.032, 1.683, 22.3], [8.548, 6.01, 18.794], [7.638, 6.926, 24.309], [0.947, 6.926, 22.782], [8.782, 8.676, 23.884], [2.387, 6.924, 24.308], [10.031, 8.685, 22.298], [10.03, 5.185, 22.298], [4.618, 8.21, 20.113], [4.754, 9.548, 16.217], [8.814, 0.046, 20.38], [4.349, 0.957, 16.75], [2.059, 5.174, 22.495], [2.096, 0.203, 19.119], [6.196, 6.926, 22.784], [6.49, 9.194, 14.249], [6.196, -0.075, 22.783], [3.848, 8.915, 12.744], [7.309, 5.175, 22.498], [10.078, 6.931, 24.255], [3.188, 5.207, 17.872], [3.532, 1.675, 23.886], [4.782, 1.682, 22.301], [4.827, 3.43, 24.257], [4.828, -0.073, 24.256], [4.78, 5.184, 22.3], [5.632, 7.754, 16.97], [9.62, 8.547, 15.354], [4.522, 4.788, 15.164], [6.532, 9.8, 12.256], [5.699, 2.283, 15.698], [1.194, 8.829, 18.857], [5.707, 0.964, 18.241], [8.713, 9.782, 12.995], [3.55, 2.869, 17.106], [3.326, 4.311, 13.116], [4.503, 2.579, 13.994], [1.951, 8.836, 15.067], [5.648, 5.855, 18.021], [4.318, 7.314, 15.03], [8.196, 0.959, 15.453], [4.661, 4.434, 17.083], [5.966, 3.727, 12.751], [8.919, 8.705, 18.743], [0.624, 7.261, 14.742], [3.664, 9.206, 14.698], [7.7, 6.503, 16.06], [8.099, 9.681, 15.072], [4.881, 6.198, 12.862], [1.866, 3.388, 18.613]]}, "notes_on_the_results": {"known_limit": "Where our DFT code holds a lanthanide's 4f shell in the core, it uses pslibrary's PAW files with an added f projector. That projector was set by agreement with VASP, so a repeat in VASP isn't wholly independent. "}, "run_times": ["melt and quench of 2 cells with the learned potential PET-MAD, 64 runs (168 atoms): 2,195 to 6,364 s each on 4 vCPUs (AMD EPYC, Intel Xeon).", "r²SCAN relaxation in our DFT code, 128 runs (168 atoms): 156 to 834 s each on 16 vCPUs (AMD EPYC, Intel Xeon).", "HSE06 single point in our DFT code, 4 runs (168 atoms): 662 to 961 s each on 16 vCPUs (AMD EPYC)."]}